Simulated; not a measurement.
{"fragment": "CH2CHCH2", "formula": "C3H5", "covered_by": "Si*, 9 in the cell, or 7.8 a nm²", "face": "NiSi₂(111)", "about": "Part of a network of reactions for the thermal atomic layer deposition of NiSi2 on itself. The slab was cut from the crystal at rev-vdW-DF2's lattice (a = 5.437 Å), and is 10.9 Å thick, with its lowest 50% of atoms held and Si outermost. In rev-vdW-DF2 it had the lowest surface energy of 18 endings of 9 low-index faces that aren't polar, each in its smallest cell, at chemical potentials midway between those of the film's equilibria with its two neighbouring solids. In rev-vdW-DF2's tests of this slab with Cl, CO and an adatom, a finer k-mesh than the energies' moved an energy of adsorption by up to 0.02 eV (2.5%), a wider cell (where the site was the same) by 0.009 eV (1.1%), and more held layers by 0.01 eV (1.2%), where the percentages are of those energies' mean size.", "method": "Plane-wave PAW DFT in our DFT code. rev-vdW-DF2 made the structures and vibrations, from starts that learned potentials proposed, and r²SCAN+rVV10, optB88-vdW and RPBE are single points on those structures. optB88-vdW is close kin to rev-vdW-DF2, so their agreement shows little. RPBE has no dispersion, so it binds large fragments too weakly, to the slab and to each other. A star marks what is adsorbed. Energies are electronic, with no zero-point energy unless they say so. PET-MAD ran with D3 dispersion. The slab is Ni36Si72, with its lowest 54 atoms held, in a cell of 1.15 nm² by 27.5 Å, with a dipole correction. Its k-mesh is 2×2 shifted for structures and 3×3 shifted for energies, which are extrapolated from a Gaussian smearing of 0.2 eV. Each energy had a search for lower electronic states. rev-vdW-DF2's also tested for a magnet, and the other methods have spin only where it found one. In a bond or a structure the slab's atoms are marked (s) and the layer's (l), and z is from the slab's highest atom under the layer alone. Atoms count as bonded within 1.22 times the sum of their covalent radii plus 0.1 Å, and hollows of different stacking aren't told apart. Wavenumbers are with the slab held still, so by the reduced mass the stretch of a bond to one of its atoms is too low, by up to about half where that atom is much the lighter. The layer is held still too, so the stretch of a heavy atom's bond to one of its light atoms can be several times too low. The layer serves as the surface. Its atoms stay near their places in the lowest arrangement found in which all touch the slab, and none of the slab's moves by over about 1.8 Å. Each energy is taken against that layer alone. Whatever the equation names is added to the whole layer. Whether such a layer would form, or last at a process's temperature, isn't tested here.", "the_layer_alone_in_rev-vdW-DF2": {"copies_by_their_bonds": {"Si to 1 Ni and 3 Si": 6, "Si to 1 Si": 3}, "contacts_of_bonding_length_between_copies": {"Si–Si": 9}}, "known_errors": ["Against 9 binding energies of H, O and small molecules on Ru, Rh and Ir, derived from measurements, the mean absolute error was 0.33 eV (29% of the mean size) in rev-vdW-DF2, 0.49 (43%) in r²SCAN+rVV10, 0.33 (29%) in optB88-vdW and 0.29 (25%) in RPBE. In rev-vdW-DF2, all of them were too strong. RPBE's error is mostly that of NH₃ and two alkanes, which it binds too weakly or not at all. In rev-vdW-DF2, 7 differences between them of over 0.2 eV (0.61 on average) were 25% off, and 100% had the right sign. So rev-vdW-DF2 missed our pass mark (0.2 eV and 25%, with differences under 50% off and 85% right in sign). Trends between faces are barely tested. No measured case had a halogen, a precursor or a large ligand, or was on Mo or a compound.", "That check is of clean faces. Among spectators only two values were checked, water's binding among O on Ru and CO's barrier to burning among O on Rh (with 0.44 of a layer, against the measured 0.5), and the mean absolute error was 0.18 eV (20% of the mean size) in rev-vdW-DF2, 0.33 (37%) in r²SCAN+rVV10, 0.18 (21%) in optB88-vdW and 0.27 (30%) in RPBE. These are too few for a pass.", "A lower arrangement may exist. A fragment that is no step's reactant has seldom had such a start.", "Of 161 random states and tops on covered faces, a search twice as long from another seed found one lower by over 0.1 eV for 29 (18%), by 1.12 eV at most, and only a higher one for 25. It found one for 1 of the 2 that had none.", "In 14 random cases with no spin in the narrower cells, VASP's r²SCAN+rVV10 gave the saddles' heights over their two ends within 0.008 eV of this program's on average (1.0% of their mean size), and 0.04 eV at worst."], "search": "The learned potential PET-MAD relaxed 112 starts, and then 64 changes to the lowest. Another learned potential relaxed the lowest again, with more starts. DFT relaxed 2 of the proposed structures.", "reaction": "3 CH4(g) → CH2CHCH2* + 3.5 H2(g)", "its_energy_eV": {"covered": {"rev-vdW-DF2": 1.79, "r²SCAN+rVV10": 1.72, "optB88-vdW": 1.87, "RPBE": 2.94, "range": "1.22 eV, 59% of their mean size (0.15 eV without RPBE)", "signs": "agree"}, "clean": {"rev-vdW-DF2": 2.2, "r²SCAN+rVV10": 2.42, "optB88-vdW": 2.13, "RPBE": 3.16}}, "rise_from_the_clean_face_eV": {"rev-vdW-DF2": -0.41, "r²SCAN+rVV10": -0.69, "optB88-vdW": -0.26, "RPBE": -0.23, "range": "0.46 eV, 116% of their mean size (0.43 eV without RPBE)", "signs": "agree"}, "in_rev-vdW-DF2": {"bonded": "C to 1 Si (×3)", "bonded_on_the_clean_face": "C to 1 Si (×3)", "bonds_to_the_slab_Å": {"C1–Si(l)": [1.94], "C4–Si(s)": [1.95], "C6–Si(l)": [1.92]}, "own_bonds_Å": {"C1–H2": 1.1, "C1–H3": 1.1, "C1–C4": 1.54, "C4–H5": 1.11, "C4–C6": 1.53, "C6–H7": 1.11, "C6–H8": 1.1}, "bader_charge_e": -1.74, "bader_charges_e": {"C1": -0.62, "H2": 0.01, "H3": 0.02, "C4": -0.56, "H5": 0.02, "C6": -0.64, "H7": 0.01, "H8": 0.02}, "work_function_eV": {"the_layer_alone": 4.73, "with_it": 4.4}, "structure_Å": "C1 0.00 0.00 2.19; H2 -0.49 0.98 2.02; H3 0.16 -0.10 3.28; C4 -0.89 -1.14 1.67; H5 -1.95 -0.90 1.86; C6 -0.56 -2.48 2.32; H7 0.52 -2.50 2.58; H8 -1.10 -2.62 3.27; Si(l) 1.71 0.16 1.30; Si(s) -0.82 -1.30 -0.27; Si(l) -0.74 -4.09 1.28"}, "doubts": ["Some of these results are doubtful; see the notes after them."], "notes_on_the_results": {"doubts": ["CH2CHCH2* moves an atom of the slab or the layer by 0.78 Å, so it doesn't simply lie on the face as that was cut."]}, "run_times": ["a search for a fragment's layers with the learned potential PET-MAD (129 atoms): 3,088 s on 16 vCPUs (AMD EPYC).", "anneals by molecular dynamics, and relaxations with a learned potential, and not DFT (117 atoms): 99 s on one shared H100.", "relaxations with a learned potential, and not DFT, 2 runs (117 to 125 atoms): 1 to 15 s each on one shared H100.", "rev-vdW-DF2 relaxation of a slab in our DFT code, 7 runs (117 to 125 atoms): 80 to 120 s each on 16 vCPUs (AMD EPYC, Intel Xeon).", "rev-vdW-DF2 single point on a slab in our DFT code, with a search for lower electronic states, 3 runs (117 to 125 atoms): 93 to 827 s each on 16 vCPUs (AMD EPYC, Intel Xeon).", "a search for a fragment's poses with the learned potential PET-MAD (125 atoms): 825 s on 16 vCPUs (AMD EPYC).", "r²SCAN+rVV10 single point on a slab in our DFT code, with a search for lower electronic states, 2 runs (117 to 125 atoms): 219 to 395 s each on 16 vCPUs (AMD EPYC, Intel Xeon).", "optB88-vdW single point on a slab in our DFT code, with a search for lower electronic states, 2 runs (117 to 125 atoms): 112 to 365 s each on 16 vCPUs (AMD EPYC, Intel Xeon).", "RPBE single point on a slab in our DFT code, with a search for lower electronic states, 2 runs (117 to 125 atoms): 53 to 76 s each on 16 vCPUs (AMD EPYC, Intel Xeon).", "rev-vdW-DF2 force constants of an adsorbate by finite differences in our DFT code, 2 runs (125 atoms): 427 to 875 s each on 16 vCPUs (AMD EPYC, Intel Xeon)."]}